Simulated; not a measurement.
{"material": "amorphous SiO₂/largely crystalline HfO₂ with an oxide layer of 75% Te and 25% La", "family": "dipole layers between amorphous silica and largely crystalline hafnia", "design": {"dopant": "Te", "codopant": "La", "share": 25}, "added_cations_1e14_per_cm2": {"La": 1.81, "Te": 5.44}, "method": "Learned potentials made this structure. NEP89 quenched the two films, and PET-MAD relaxed them, and then, with every mass set to 25 u, melted the middle of the stack at 5000 K, held it at 3200 K for 4.5 ps, cooled it to 1400 K in 9 ps and then to 100 K, and relaxed it. r²SCAN at 500 eV (PAW, Γ point, dipole correction) then relaxed it for up to 12 steps, towards 0.12 eV/Å. Atoms tagged 0 stayed where the potentials put them, and those tagged 2 moved as one body. The undoped stacks' and crystalline oxides' values were calculated beforehand in the DFT code, with the same PAW files. A threshold shift is the vacuum step of a blank, which is the same stack with a layer of HfO₂, less this stack's.", "check_against_measurements": "This method missed its check: for six elements, differences between mean shifts were 0.32 V off, where 0.25 was allowed and predicting no change gives 0.44. That supports a large change's direction, and not its size. The other quantities are unchecked. No measured shift was compared for Te.", "limits": "There is no silicon channel, gate metal or fixed charge, and the layer was put at the interface by hand. The potentials have no explicit long-range electrostatics. PET-MAD's energies favour large dipoles more than r²SCAN's do, so it probably exaggerates differences between layers. The slab's free faces can set its gap. The melt's height is fixed by an assumed volume for each oxide, which the added thickness mostly repeats.", "note": "This is one small glass. Its step scatters from glass to glass by 0.6 to 1.2 V, depending on the layer, so only the mean of many is a prediction. A state's shares are as the DFT code divides it among the atoms, and another division would give other shares.", "zero_of_the_shifts": "The blank only adds HfO₂ to HfO₂, which should shift nothing, yet its vacuum step lies 0.26 ± 0.05 V from that of the stack with no layer, for an unknown cause. So the zero of these shifts is unsure by about that much, and those from the blank were mostly more negative than the measured ones.", "threshold_shift_of_all_cells_V": {"mean": -0.716, "standard_error": 0.081, "cells": 128, "mean_from_the_stack_with_no_layer": -0.451}, "r2SCAN": {"vacuum_step_hafnia_less_silica_eV": -1.272, "slab_gap_eV": 3.232, "highest_filled_state_shares": {"O": 0.92, "Si": 0.0, "Hf": 0.04, "La": 0.0, "Te": 0.03}, "lowest_empty_state_shares": {"O": 0.4, "Si": 0.0, "Hf": 0.04, "La": 0.0, "Te": 0.55}, "threshold_shift_V": 0.245, "largest_force_left_eV_per_angstrom": 0.093, "dopants": {"La": {"effective_coordination_number": 6.56, "oxygen_bond_angstrom": 2.453, "share_of_its_oxygens_on_Si": 0.08, "share_of_its_oxygens_on_Hf": 0.67}, "Te": {"effective_coordination_number": 3.29, "oxygen_bond_angstrom": 1.936, "share_of_its_oxygens_on_Si": 0.06, "share_of_its_oxygens_on_Hf": 0.61}}, "Si_O_Si_bridges": 46, "oxygens_on_one_Si": 4, "O_O_bonds": 0}, "structure_from_the_learned_potentials": {"cell_angstrom": [10.5, 10.5, 30.0], "elements": "O Si O Si O O O O O O Si O Si O O O O Si O Si O O O Si O O Si O O O O Si Si Si O O Si O Si O O O O O O O Si Si Si O Si O Si Si O Si O O O O Si O Si Si O O O O O O Si O O Hf O O O O O O O Hf O O Hf O O Hf Hf Hf Hf O O O O O Hf O O O O O Hf O Hf Hf Hf O Hf O Hf Hf O O O Hf O Hf Hf O O O O Hf O O O O O O Hf O O Hf O O Hf O O Hf Hf O O O O O O La O Te La O O O O Te O Te Te O O O O O Te Te O", "tags": "10001100010110110101101110011001111100011100111000100111100001000000010011211212221112221112221121211221212112211211211221221222211222112112221111111111111111111111111", "positions_angstrom": [[1.315, 2.673, 10.503], [8.499, 0.38, 6.438], [6.005, 5.307, 8.03], [9.253, 5.872, 6.973], [6.12, 0.422, 12.265], [7.043, 4.001, 9.882], [2.183, 1.842, 8.219], [8.112, 10.235, 7.881], [0.698, 2.908, 6.298], [6.264, 9.099, 9.5], [9.8, 2.844, 7.145], [8.335, 4.983, 12.191], [0.954, 1.647, 9.319], [5.594, 0.103, 7.412], [3.111, 3.691, 12.111], [8.723, 0.474, 11.355], [1.512, 9.627, 7.887], [6.421, 8.139, 10.801], [10.091, 1.973, 8.482], [8.88, 7.215, 9.776], [4.416, 3.863, 9.811], [7.318, 10.379, 5.426], [6.731, 1.085, 9.716], [4.155, 4.548, 11.248], [7.231, 8.572, 12.11], [7.854, 5.862, 6.141], [1.434, 7.113, 6.124], [0.117, 9.304, 12.202], [2.772, 8.325, 9.85], [1.994, 0.681, 5.858], [9.397, 4.352, 7.512], [0.85, 8.104, 13.02], [9.921, 9.961, 10.901], [1.538, 3.267, 11.979], [10.316, 6.806, 13.024], [4.892, 7.949, 11.387], [5.011, 2.874, 6.223], [5.503, 6.865, 5.923], [4.252, 7.87, 5.93], [7.327, 6.911, 10.214], [9.896, 6.229, 10.539], [0.579, 0.265, 10.092], [9.069, 6.907, 8.236], [4.816, 9.271, 5.215], [9.294, 8.757, 10.02], [3.418, 5.941, 10.918], [7.121, 4.138, 11.499], [2.5, 8.381, 8.279], [2.096, 2.129, 6.614], [8.59, 2.023, 6.416], [3.341, 7.528, 11.13], [5.71, 4.23, 5.642], [5.738, 3.947, 8.906], [9.861, 5.599, 12.021], [7.346, 2.596, 11.936], [7.204, 1.099, 11.28], [0.484, 4.472, 12.125], [1.685, 7.072, 7.743], [0.053, 6.23, 6.005], [9.991, 10.393, 6.132], [1.025, 9.971, 6.357], [5.63, 4.69, 11.99], [6.66, 10.376, 8.593], [6.28, 5.552, 6.429], [3.852, 8.416, 7.397], [5.303, 1.534, 5.341], [3.381, 3.003, 6.189], [5.571, 2.79, 7.768], [1.128, 8.597, 5.529], [1.258, 2.221, 13.187], [5.718, 0.02, 5.788], [2.946, 6.941, 5.438], [2.44, 8.17, 19.775], [8.15, 9.358, 19.269], [6.46, 9.195, 22.965], [0.728, 3.815, 17.147], [1.278, 5.568, 21.08], [6.458, 3.948, 22.967], [8.223, 5.591, 21.084], [8.21, 3.622, 24.778], [8.21, 8.873, 24.778], [4.708, 5.062, 23.26], [4.554, 9.85, 14.685], [1.247, 0.147, 21.185], [10.149, 2.073, 20.858], [9.959, 9.196, 22.962], [1.216, 1.18, 24.725], [8.208, 10.311, 23.252], [3.079, 6.352, 20.509], [2.918, 1.462, 20.752], [6.286, 9.465, 13.617], [9.962, 1.221, 22.771], [4.71, 1.18, 24.725], [2.956, 3.949, 22.967], [5.856, 7.493, 14.282], [3.317, 5.154, 18.93], [4.71, 10.31, 23.253], [4.763, 2.493, 17.337], [1.207, 3.62, 24.785], [2.022, 4.583, 14.771], [1.524, 2.784, 20.805], [6.459, 6.472, 22.776], [2.958, 7.726, 24.357], [4.754, 5.197, 21.134], [2.958, 2.473, 24.352], [6.389, 6.315, 20.625], [9.959, 2.475, 24.353], [9.838, 8.453, 19.721], [6.539, 1.372, 20.645], [1.204, 8.873, 24.779], [1.209, 5.06, 23.26], [10.034, 5.659, 20.172], [10.088, 0.819, 19.301], [2.961, 1.226, 22.765], [7.83, 10.255, 21.003], [0.962, 9.592, 19.34], [4.705, 3.62, 24.781], [4.244, 9.338, 19.44], [7.212, 6.246, 17.375], [9.962, 3.945, 22.966], [8.202, 1.183, 24.722], [2.335, 7.802, 12.366], [1.215, 6.432, 24.729], [1.208, 10.312, 23.252], [0.014, 6.267, 18.304], [2.964, 6.476, 22.773], [2.957, 9.2, 22.97], [9.958, 6.472, 22.775], [8.211, 6.432, 24.731], [9.98, 0.984, 15.587], [4.782, 3.865, 18.819], [6.457, 1.222, 22.766], [4.71, 8.87, 24.778], [6.46, 7.724, 24.357], [6.36, 5.074, 18.973], [7.793, 10.305, 14.572], [9.959, 7.728, 24.354], [6.018, 10.425, 19.028], [7.223, 7.528, 19.042], [6.457, 2.475, 24.35], [8.211, 5.062, 23.258], [4.709, 6.429, 24.735], [4.853, 7.648, 20.381], [8.187, 10.408, 17.575], [3.278, 7.35, 15.576], [9.888, 3.797, 19.673], [1.053, 8.583, 14.524], [9.739, 9.135, 15.926], [8.132, 2.404, 21.003], [3.179, 9.283, 15.877], [9.292, 2.371, 17.687], [6.996, 2.205, 18.595], [7.507, 2.271, 15.893], [2.822, 0.274, 19.125], [4.317, 9.07, 17.399], [1.348, 2.906, 15.075], [0.959, 9.423, 17.4], [8.649, 1.705, 14.46], [4.621, 6.221, 14.801], [5.517, 5.736, 16.401], [4.628, 0.015, 21.145], [9.931, 3.434, 14.929], [8.617, 4.799, 17.117], [8.269, 7.428, 16.339], [10.406, 5.424, 16.605], [6.183, 1.079, 17.266], [4.708, 2.511, 20.282]]}, "structure_after_r2SCAN": {"cell_angstrom": [10.5, 10.5, 30.0], "elements": "O Si O Si O O O O O O Si O Si O O O O Si O Si O O O Si O O Si O O O O Si Si Si O O Si O Si O O O O O O O Si Si Si O Si O Si Si O Si O O O O Si O Si Si O O O O O O Si O O Hf O O O O O O O Hf O O Hf O O Hf Hf Hf Hf O O O O O Hf O O O O O Hf O Hf Hf Hf O Hf O Hf Hf O O O Hf O Hf Hf O O O O Hf O O O O O O Hf O O Hf O O Hf O O Hf Hf O O O O O O La O Te La O O O O Te O Te Te O O O O O Te Te O", "tags": "10001100010110110101101110011001111100011100111000100111100001000000010011211212221112221112221121211221212112211211211221221222211222112112221111111111111111111111111", "positions_angstrom": [[1.313, 2.729, 10.476], [8.499, 0.38, 6.438], [6.005, 5.307, 8.03], [9.253, 5.872, 6.973], [6.229, 0.42, 12.417], [7.044, 3.994, 9.88], [2.183, 1.842, 8.219], [8.112, 10.235, 7.881], [0.698, 2.908, 6.298], [6.264, 9.073, 9.471], [9.8, 2.844, 7.145], [8.34, 5.0, 12.188], [0.958, 1.665, 9.325], [5.594, 0.103, 7.412], [3.105, 3.724, 12.115], [8.768, 0.459, 11.389], [1.512, 9.627, 7.887], [6.436, 8.142, 10.792], [10.091, 1.973, 8.482], [8.901, 7.224, 9.779], [4.423, 3.842, 9.814], [7.318, 10.379, 5.426], [6.732, 1.03, 9.78], [4.172, 4.543, 11.245], [7.259, 8.573, 12.093], [7.854, 5.862, 6.141], [1.434, 7.113, 6.124], [0.179, 9.301, 12.212], [2.794, 8.324, 9.843], [1.994, 0.681, 5.858], [9.397, 4.352, 7.512], [0.891, 8.091, 13.035], [9.965, 9.958, 10.921], [1.535, 3.282, 11.97], [10.312, 6.822, 13.035], [4.907, 7.983, 11.406], [5.011, 2.874, 6.223], [5.503, 6.865, 5.923], [4.252, 7.87, 5.93], [7.348, 6.916, 10.211], [9.915, 6.231, 10.541], [0.607, 0.286, 10.11], [9.069, 6.907, 8.236], [4.816, 9.271, 5.215], [9.337, 8.762, 10.022], [3.492, 5.952, 10.878], [7.146, 4.124, 11.497], [2.5, 8.381, 8.279], [2.096, 2.129, 6.614], [8.59, 2.023, 6.416], [3.368, 7.531, 11.126], [5.71, 4.23, 5.642], [5.738, 3.947, 8.906], [9.866, 5.614, 12.029], [7.4, 2.594, 11.936], [7.25, 1.078, 11.342], [0.487, 4.487, 12.155], [1.685, 7.072, 7.743], [0.053, 6.23, 6.005], [9.991, 10.393, 6.132], [1.025, 9.971, 6.357], [5.645, 4.661, 11.992], [6.66, 10.376, 8.593], [6.28, 5.552, 6.429], [3.852, 8.416, 7.397], [5.303, 1.534, 5.341], [3.381, 3.003, 6.189], [5.571, 2.79, 7.768], [1.128, 8.597, 5.529], [1.266, 2.185, 13.127], [5.718, 0.02, 5.788], [2.946, 6.941, 5.438], [2.644, 7.566, 19.978], [8.419, 8.86, 19.483], [6.667, 8.544, 23.254], [0.822, 3.357, 17.258], [1.504, 4.924, 21.403], [6.665, 3.298, 23.256], [8.401, 4.963, 21.361], [8.418, 2.972, 25.066], [8.417, 8.223, 25.067], [4.915, 4.412, 23.549], [4.695, 9.646, 14.921], [1.436, -0.501, 21.451], [10.354, 1.388, 21.151], [10.166, 8.546, 23.251], [1.424, 0.529, 25.014], [8.416, 9.66, 23.541], [3.262, 5.79, 20.805], [3.122, 0.818, 21.045], [6.345, 9.365, 13.674], [10.169, 0.571, 23.06], [4.918, 0.529, 25.013], [3.163, 3.299, 23.256], [6.064, 7.328, 14.273], [3.488, 4.586, 19.246], [4.917, 9.659, 23.542], [4.963, 2.015, 17.797], [1.414, 2.969, 25.074], [1.966, 4.403, 14.888], [1.72, 2.132, 21.111], [6.666, 5.822, 23.064], [3.166, 7.075, 24.646], [4.987, 4.582, 21.382], [3.165, 1.822, 24.641], [6.603, 5.787, 20.914], [10.166, 1.825, 24.642], [10.043, 7.905, 20.011], [6.763, 0.784, 20.957], [1.412, 8.222, 25.068], [1.416, 4.41, 23.548], [10.248, 4.976, 20.531], [10.237, 0.187, 19.56], [3.168, 0.576, 23.054], [8.04, 9.643, 21.265], [1.168, 8.979, 19.556], [4.912, 2.97, 25.07], [4.474, 8.751, 19.694], [7.395, 5.848, 17.687], [10.169, 3.294, 23.255], [8.409, 0.532, 25.011], [2.35, 7.761, 12.35], [1.422, 5.782, 25.018], [1.415, 9.662, 23.541], [0.328, 5.662, 18.742], [3.171, 5.825, 23.062], [3.164, 8.55, 23.259], [10.166, 5.821, 23.064], [8.418, 5.781, 25.019], [10.046, 0.704, 15.722], [4.981, 3.347, 19.308], [6.664, 0.572, 23.055], [4.917, 8.219, 25.067], [6.667, 7.073, 24.646], [6.511, 4.629, 19.195], [7.849, 10.014, 14.73], [10.166, 7.078, 24.643], [6.218, 9.899, 19.291], [7.384, 7.068, 19.386], [6.664, 1.824, 24.639], [8.418, 4.411, 23.546], [4.916, 5.779, 25.023], [5.013, 7.066, 20.7], [8.356, 9.974, 17.784], [3.479, 7.106, 15.568], [10.108, 3.136, 19.972], [1.132, 8.526, 14.544], [9.853, 8.82, 16.019], [8.36, 1.79, 21.363], [3.397, 8.971, 16.119], [9.504, 1.869, 17.968], [7.232, 1.68, 18.954], [7.625, 1.934, 16.243], [3.034, -0.334, 19.388], [4.523, 8.59, 17.594], [1.361, 2.7, 15.05], [1.028, 8.912, 17.605], [8.666, 1.48, 14.705], [4.907, 6.038, 14.871], [5.82, 5.648, 16.463], [4.812, -0.647, 21.421], [9.935, 3.142, 14.982], [8.805, 4.399, 17.475], [8.677, 7.029, 16.911], [10.566, 5.062, 16.985], [6.382, 0.628, 17.589], [4.916, 1.892, 20.696]]}, "run_times": ["melt and quench of 2 cells with the learned potential PET-MAD, 64 runs (167 atoms): 2,096 to 5,328 s each on 4 vCPUs (AMD EPYC, Intel Xeon).", "r²SCAN relaxation, 128 runs (167 atoms): 142 to 1,165 s each on 16 vCPUs (AMD EPYC, Intel Xeon).", "HSE06 single point, 4 runs (167 atoms): 651 to 1,505 s each on 16 vCPUs (AMD EPYC, Intel Xeon)."]}